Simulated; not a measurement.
{"formula": "Cu2MgSiS4", "space_group": "Pmn2_1", "property": "core-level shift in X-ray photoemission", "of": {"line": "S 2p", "reference": "2H-TaS₂, in space group 194"}, "method": {"name": "r²SCAN without spin–orbit coupling, with a core electron taken out of one atom in a supercell of 32 atoms, and the valence electrons relaxed (ΔSCF). Our own script subtracts the reference crystal's result", "program": "VASP 6.6.1, with our DFT code and pydefect 0.10.1 for a charged supercell's images", "known_error": "In our tests on 31 lines of mostly covalent crystals with a gap and no oxygen or halogen, it missed the measured shifts by 0.3 eV on average, usually too high, and by about 0.9 in diamond, AlN and ZnS, while in ionic oxides most shifts were about 1 eV too high."}, "notes": ["The hole leaves the supercell charged. The screening part includes a correction of +0.41 eV for its periodic images, with the electrons' permittivity of 5.8 to 6.2 that our DFT code gives in r²SCAN.", "Counted from the valence band's top, as the known error's measurements of such crystals are too, a shift tells as much of that top as of the atom's charge. Counted from the Fermi level, as most spectra are, the line would lie higher by up to that top's real distance from the conduction band. The top is r²SCAN's, whose error differs between kinds of state, so a small shift between two crystals with unlike tops may be the functional's.", "The sites of S are numbered as the structure lists them, and a value without a site is the mean over its atoms.", "A positive shift is a higher binding energy than the reference's. The initial-state part is from the level's depth in the ground state, and the screening part is positive where the hole is screened less well than in the reference. Satellites, vibrations and surfaces are left out.", "The level's depth is from the crystal's own cell, and the screening part from two runs of the supercell with the same settings, with the hole and without. There the hole's atom is a species of its own, and the others may have softer PAW files.", "The reference was calculated at its measured structure.", "The remaining notes are on the crystal's structure and ground state.", "r²SCAN puts Cu's and Ag's filled d levels too high, so such a compound's gap is typically 0.6 to 1.1 eV too narrow, and can close."], "structure": {"cell": {"a": 7.543, "b": 6.406, "c": 6.17}, "sites": [["Cu", "4b", 0.2479, 0.1766, 0], ["Mg", "2a", 0, 0.3439, 0.4897], ["Si", "2a", 0, 0.678, 0.9919], ["S", "2a", 0, 0.3587, 0.889], ["S", "2a", 0, 0.6953, 0.3389], ["S", "4b", 0.2284, 0.8379, 0.8691]], "relaxed_in": "r²SCAN", "starting_structure": "a measured one from the Crystallography Open Database"}, "values": {"binding_energy_from_the_valence_band_top_eV": 162.3, "binding_energy_shift_eV": 1.49, "initial_state_part_eV": 0.63, "screening_part_eV": 0.86, "binding_energy_from_the_valence_band_top_by_site_eV": {"S1": 162.31, "S2": 162.27, "S3": 162.32}, "binding_energy_shift_by_site_eV": {"S1": 1.5, "S2": 1.46, "S3": 1.51}, "initial_state_part_by_site_eV": {"S1": 0.66, "S2": 0.58, "S3": 0.65}, "screening_part_by_site_eV": {"S1": 0.85, "S2": 0.87, "S3": 0.86}, "counted_from": "the valence band's top", "reference_counted_from": "the Fermi level"}, "ground_state": {"method": "r²SCAN", "program": "our DFT code", "energy_above_hull_meV_per_atom": 2, "magnetic_order": "none"}, "run_times": {"this_property": ["Our DFT code, r²SCAN DFPT permittivity and Born charges with their ground state (16 atoms, 72 k-points, further k-points of its own for the field's response): 27 s on 16 vCPUs (AMD EPYC).", "pydefect, image-charge correction: 2 s on 4 vCPUs (AMD EPYC).", "Its runs, timed or not, include those on its reference."]}}